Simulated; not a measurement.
{"formula": "Ba2ZnRhO6", "space_group": "Fm-3m", "property": "electric field gradients and quadrupole couplings", "method": {"name": "r²SCAN", "program": "dft", "known_error": "In our tests on 74 crystals, none a known magnet or with a U, 83 quadrupole couplings lay typically 10% from the measured ones, but small ones can be far off, and in four salts with nearly degenerate d orbitals Fe's Mössbauer splittings were mostly 1.6 to 3 times too large."}, "notes": ["The gradients are for atoms at rest. Vzz is the tensor's principal value of largest size. A coupling is the size of eQVzz/h, for the isotope's tabulated quadrupole moment Q (Stone, IAEA, INDC(NDS)-0833, 2021).", "The gradients are those of the magnetic state, whose order, uneven filling of the orbitals or slight distortion can give a site a gradient or an asymmetry that the structure's symmetry forbids. Where it makes a site's atoms differ, the largest is given. An NQR line leaves out the hyperfine field of that order, which would split it.", "The remaining notes are on the crystal's structure and ground state.", "r²SCAN can choose the wrong magnetic order, or give one to a crystal that really has none."], "caution": "The crystal's structure or ground state is in some doubt; see the notes after the results.", "values": {"sites": {"Ba": {"Vzz_1e21_V_per_m2": 0.64, "asymmetry": 0.0, "isotope": "137Ba", "quadrupole_coupling_size_MHz": 3.64, "highest_NQR_line_MHz": 1.82}, "Zn": {"Vzz_1e21_V_per_m2": -0.058, "asymmetry": 0.0, "isotope": "67Zn", "quadrupole_coupling_size_MHz": 0.172, "highest_NQR_line_MHz": 0.052}, "Rh": {"Vzz_1e21_V_per_m2": 0.029, "asymmetry": 0.0}, "O": {"Vzz_1e21_V_per_m2": 10.4, "asymmetry": 0.0, "Vzz_axis": "along ⟨100⟩ (along its bonds to Rh and Zn)", "isotope": "17O", "quadrupole_coupling_size_MHz": 6.46, "highest_NQR_line_MHz": 1.94}}}, "structure": {"cell": {"a": 8.07}, "sites": [["Ba", "8c", 0.25, 0.25, 0.25], ["Zn", "4a", 0, 0, 0], ["Rh", "4b", 0.5, 0.5, 0.5], ["O", "24e", 0.2595, 0, 0]], "relaxed_in": "r²SCAN", "starting_structure": "a calculated one from the Alexandria database"}, "ground_state": {"method": "r²SCAN", "program": "dft", "energy_above_hull_meV_per_atom": 0, "magnetic_order": "antiferromagnetic"}, "notes_on_the_results": {"notes": ["Among the atoms of O, Vzz lies along 3 different directions.", "By Löwdin's projections, O's p orbital along the axis of Vzz holds 1.52 electrons, and the two across it 1.71 each on average. These counts move charge from anions to cations, so they compare only between sites with like neighbours, and to about 0.03 electron. In our tests an imbalance of under 0.2 electron followed the gradient poorly.", "The remaining notes are on the crystal's structure and ground state.", "Without a U, the gap in r²SCAN of a compound with moments on an open d shell can be several times too narrow.", "The ground state leaves out spin–orbit coupling, which is strong on Rh, and can change or remove the moments, and with them the order and any gap."]}, "run_times": {"this_property": ["r²SCAN single point with electric field gradients (20 atoms, 150 k-points, spin-polarised): 19 s on 16 vCPUs (AMD EPYC).", "r²SCAN single point (20 atoms, 150 k-points, spin-polarised): 20 s on 16 vCPUs (AMD EPYC).", "Together these used 10 vCPU-minutes."]}}